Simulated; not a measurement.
{"formula": "CaCdSn", "space_group": "P-62m", "property": "Seebeck coefficient against doping and temperature", "of": {"carriers": "holes"}, "method": {"name": "Boltzmann equation at a constant relaxation time, on HSE06's bands with spin–orbit coupling, as our own script fitted them to its levels and r²SCAN's", "program": "The DFT code and BoltzTraP2 26.3.1", "known_error": "In our tests on five undoped semimetals at 300 K, it had the wrong sign in two, and missed the measured coefficients by 8 to 79 μV/K, while it gave another, Fe₂VAl, a false gap of about 1 eV. In later tests with the DFT code on ScAs and WSi₂, whose bands overlap by over 1 eV, it had the right signs, and missed their small coefficients by up to 7 μV/K. Our only test on a doped crystal whose bands overlap by over 0.1 eV in r²SCAN was Cu₃SbSe₄, which is really a semiconductor, and there it missed measured coefficients by up to 370 μV/K."}, "notes": ["BoltzTraP2 interpolated the bands from 617 k-points that symmetry leaves distinct, and misses further points near the edges by about 2 meV.", "Each mass is that of one parabolic band with as many holes and the same conductivity or Seebeck coefficient. Those are of the holes alone, and count the undoped crystal's own among them.", "The values without an axis are for grains of all orientations side by side.", "While one sign of carrier conducts, the coefficient depends on how the relaxation time changes with energy, and not on its length. The second set of values has scattering in proportion to the density of states, which in doped crystals missed measurements by more, nearly always falling short, and sometimes had the wrong sign. Among undoped semimetals it had the measured sign in CoSi, NbP, NbAs, TaAs and ScAs, but on r²SCAN's bands not in Fe₂VAl.", "Doping only moves the Fermi level in the static crystal's bands, which is crude at 10²¹ per cm³. Phonon drag and polarons are left out, and whether the crystal can be so doped or so heated isn't calculated.", "The remaining notes are on the crystal's structure and ground state.", "A real form can lie above another if it is made at high pressure or temperature. DFT can also misrank two forms, as r²SCAN puts rutile above anatase, and hcp Co above bcc."], "caution": "Some of these results are doubtful; see the notes after them.", "structure": {"cell": {"a": 7.664, "c": 4.686}, "sites": [["Ca", "3f", 0.4251, 0, 0], ["Cd", "3g", 0.7478, 0, 0.5], ["Sn", "1a", 0, 0, 0], ["Sn", "2d", "1/3", "2/3", 0.5]], "relaxed_in": "r²SCAN", "starting_structure": "a calculated one from the Materials Project"}, "values": {"net_doping_per_cm3": [1e+18, 1e+19, 1e+20, 1e+21], "seebeck_coefficient_microvolt_per_K": {"300 K": [-78, -77, -54, 18], "600 K": [-90, -89, -62, 37], "900 K": [-87, -85, -62, 54]}, "seebeck_coefficient_with_scattering_by_density_of_states_microvolt_per_K": {"300 K": [51, 53, 54, 2], "600 K": [30, 30, 24, 4], "900 K": [15, 15, 13, 5]}, "seebeck_coefficient_by_axis_microvolt_per_K": {"a": {"300 K": [-100, -100, -83, 19], "600 K": [-114, -114, -93, 38], "900 K": [-108, -107, -89, 55]}, "c": {"300 K": [-24, -23, -5, 17], "600 K": [-34, -32, -6, 35], "900 K": [-40, -38, -11, 53]}}, "conductivity_over_relaxation_time_1e18_per_ohm_m_s": {"300 K": [28, 27, 20, 61], "600 K": [30, 30, 25, 61], "900 K": [35, 35, 31, 60]}, "conductivity_over_relaxation_time_by_axis_1e18_per_ohm_m_s": {"a": {"300 K": [29, 28, 19, 51], "600 K": [32, 31, 24, 51], "900 K": [36, 36, 31, 50]}, "c": {"300 K": [24, 24, 22, 81], "600 K": [27, 27, 26, 80], "900 K": [33, 33, 33, 79]}}, "undoped_seebeck_coefficient_microvolt_per_K": {"300 K": -78, "600 K": -90, "900 K": -87}, "undoped_seebeck_coefficient_with_scattering_by_density_of_states_microvolt_per_K": {"300 K": 51, "600 K": 30, "900 K": 15}, "undoped_seebeck_coefficient_by_axis_microvolt_per_K": {"a": {"300 K": -100, "600 K": -114, "900 K": -108}, "c": {"300 K": -25, "600 K": -34, "900 K": -40}}, "undoped_conductivity_over_relaxation_time_1e18_per_ohm_m_s": {"300 K": 28, "600 K": 30, "900 K": 36}, "undoped_conductivity_over_relaxation_time_by_axis_1e18_per_ohm_m_s": {"a": {"300 K": 30, "600 K": 32, "900 K": 37}, "c": {"300 K": 24, "600 K": 27, "900 K": 33}}, "undoped_carriers_of_each_sign_per_cm3": {"300 K": 1.2e+20, "600 K": 1.5e+20, "900 K": 1.9e+20}, "fermi_level_below_the_valence_band_top_eV": {"300 K": [0.22, 0.23, 0.26, 0.71], "600 K": [0.25, 0.25, 0.29, 0.7], "900 K": [0.28, 0.28, 0.31, 0.69]}, "conductivity_mass_in_electron_masses": {"300 K": [0.28, 0.28, 0.29, 0.46], "600 K": [0.3, 0.31, 0.32, 0.47], "900 K": [0.34, 0.34, 0.35, 0.47]}, "seebeck_mass_in_electron_masses": {"300 K": [0.24, 0.24, 0.22, 0.6], "600 K": [0.28, 0.28, 0.29, 0.62], "900 K": [0.34, 0.34, 0.37, 0.63]}, "highest_power_factor_over_relaxation_time_1e10_W_per_m_K2_s": {"300 K": 2.6, "600 K": 8.3, "900 K": 18}, "doping_at_that_power_factor_per_cm3": {"300 K": 4e+20, "600 K": 7e+20, "900 K": 1e+21}, "seebeck_coefficient_at_that_power_factor_microvolt_per_K": {"300 K": 30, "600 K": 43, "900 K": 54}, "overlap_of_these_bands_eV": 0.27}, "ground_state": {"method": "r²SCAN", "program": "dft", "energy_above_hull_meV_per_atom": 14, "magnetic_order": "none"}, "notes_on_the_results": {"notes": ["The bands are r²SCAN's, corrected by a fit to HSE06's own levels at 51 k-points. Near the edges the fit misses a point that is left out of it by about 10 meV, on average.", "The bands have an overlap of 0.27 eV, against an overlap of 0.27 eV in r²SCAN with spin–orbit coupling. A narrow gap or an overlap can change much with the method, and these results with it.", "Within 0.3 eV of their top, the valence bands have maxima at Γ (one valley).", "If the real crystal has a gap, even HSE06 may leave it too narrow or closed, since the structure was relaxed without one, which can move the bonds that set it.", "The undoped crystal's own electrons and holes change the coefficient by 10 μV/K or more up to 10²⁰ per cm³ at 300 K, up to 10²⁰ at 600 K and up to 10²⁰ at 900 K, and the second set's often at heavier doping and lower temperature too. Those values, of which some even have their sign reversed, hang on the overlap, and on giving electrons and holes the same relaxation time.", "The undoped values hang on the overlap, and the coefficient above all on the assumption that electrons and holes have the same relaxation time. At 300, 600 and 900 K the two sets disagree even in its sign, so the bands alone don't settle it.", "The highest power factor is sought among the dopings of 10¹⁷ to 10²¹ per cm³ that give the coefficient the carriers' own sign, and leave the Fermi level within 0.5 eV of the overlap. At 900 K it is still rising at one of those limits. At 300, 600 and 900 K its coefficient is under 100 μV/K in size, so the carriers' own conduction of heat would leave a poor thermoelectric.", "The remaining notes are on the crystal's structure and ground state.", "The crystal lies 14 meV per atom above another structure of this formula, one built by analogy with a form of CaHgSn, in space group P6_3mc."]}, "run_times": {"this_property": ["r²SCAN+SOC single point with band energies, 12 runs (9 atoms, 324 k-points): from 24 s (bands at 12 k-points) to 62 s (bands at 81 k-points) on 16 vCPUs (AMD EPYC), summing to 8.4 min.", "Gaussian-process model of a hybrid's correction to the bands, 4 runs: 2 to 3 s each on 4 vCPUs (AMD EPYC), summing to 10 s.", "HSE06+SOC single point with band energies, 6 runs (9 atoms, 36 k-points, light settings): from 80 s to 2.5 min (both of those: bands at 6 k-points) on 32 vCPUs (AMD EPYC), summing to 12 min.", "BoltzTraP2, band interpolation and Boltzmann transport (9 atoms, 16 bands, 617 irreducible k-points): 21 s on 4 vCPUs (AMD EPYC).", "BoltzTraP2, band interpolation and search for valleys (9 atoms, 16 bands, 617 irreducible k-points): 14 s on 4 vCPUs (AMD EPYC).", "Together these used 8.9 vCPU-hours."]}}